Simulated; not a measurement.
{"formula": "Li2TaO3", "space_group": "Fddd", "property": "Bader charges", "method": {"name": "r²SCAN, with Bader's analysis of the density", "program": "our DFT code", "known_error": "In our tests on over 100 crystals, our DFT code's and VASP's mean charges of an element differed by 0.01 e in the median, and by about 0.3 e at most, in perchlorates, where our DFT code's match a calculation with all the electrons."}, "notes": ["A Bader charge is not an oxidation state: in a salt it's usually smaller, and in an alloy it also counts how the atoms share the space.", "Our own script averages the atoms' charges, and gives any maximum of the density on a bond between two like atoms of a non-metal or metalloid to those atoms.", "The values leave out spin–orbit coupling."], "values": {"mean_charges_e": {"Li": 0.9, "Ta": 2.43, "O": -1.41}, "mean_basin_volumes_Å3": {"Li": 3.0, "Ta": 10.2, "O": 13.7}}, "structure": {"origin_choice": 2, "cell": {"a": 6.141, "b": 8.515, "c": 17.503}, "sites": [["Li", "16g", 0.125, 0.125, 0.0472], ["Li", "16g", 0.125, 0.125, 0.3699], ["Ta", "16g", 0.125, 0.125, 0.5498], ["O", "16e", 0.3645, 0.125, 0.125], ["O", "32h", 0.1239, 0.3551, 0.7125]], "relaxed_in": "r²SCAN", "starting_structure": "a calculated one from the Alexandria database"}, "ground_state": {"method": "r²SCAN", "program": "our DFT code", "energy_above_hull_meV_per_atom": 103, "magnetic_order": "none"}, "notes_on_the_results": {"notes": ["The remaining notes are on the crystal's structure and ground state.", "At its size, the gap in r²SCAN is typically 20 to 40% too narrow, by our tests, and can be under half the real one."]}, "run_times": {"this_property": ["Our DFT code, r²SCAN single point with Bader charges (24 atoms, 189 k-points): 10 s on 16 vCPUs (AMD EPYC)."]}}